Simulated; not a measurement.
{"formula": "CaAg8", "space_group": "I4/mmm", "property": "Bader charges", "method": {"name": "r²SCAN, with Bader's analysis of the density", "program": "our DFT code", "known_error": "In our tests on over 100 crystals, our DFT code's and VASP's mean charges of an element differed by 0.01 e in the median, and by about 0.3 e at most, in perchlorates, where our DFT code's match a calculation with all the electrons."}, "notes": ["Sites are numbered by element in the order of the structure's list, and are given only where an element's atoms differ by 0.05 e or more.", "A Bader charge is not an oxidation state: in a salt it's usually smaller, and in an alloy it also counts how the atoms share the space.", "Our own script averages the atoms' charges, and gives any maximum of the density on a bond between two like atoms of a non-metal or metalloid to those atoms.", "Electrons between the atoms, as in an electride, count as an atom's unless the density has a maximum there."], "values": {"mean_charges_e": {"Ca": 1.37, "Ag": -0.17}, "charges_of_unlike_sites_e": {"Ag1": -0.24, "Ag2": -0.11}, "mean_basin_volumes_Å3": {"Ca": 12.6, "Ag": 19.3}}, "structure": {"cell": {"a": 8.824, "c": 4.287}, "sites": [["Ca", "2a", 0, 0, 0], ["Ag", "8h", 0.3265, 0.3265, 0], ["Ag", "8i", 0.339, 0, 0]], "relaxed_in": "r²SCAN", "starting_structure": "a calculated one from the Alexandria database"}, "ground_state": {"method": "r²SCAN", "program": "our DFT code", "energy_above_hull_meV_per_atom": 59, "magnetic_order": "none"}, "run_times": {"this_property": ["Our DFT code, r²SCAN single point with Bader charges (9 atoms, 648 k-points): 65 s on 4 vCPUs (Intel Xeon)."]}}